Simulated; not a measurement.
{"formula": "K2Cu2Br5", "space_group": "Ima2", "property": "band gap", "method": {"name": "HSE06, without phonons or spin–orbit coupling", "program": "dft", "known_error": "In our tests HSE06 left no gap in two magnets that are measured to have one of about 1 eV or more."}, "notes": ["The calculation keeps the crystal's symmetry, so it could miss a gap that needs orbitals or charges to order, or atoms to pair.", "The remaining notes are on the crystal's structure and ground state.", "r²SCAN binds monovalent Cu in halides too weakly against divalent Cu and the metal, by 0.3 to 0.5 eV for each Cu atom in our tests against measurement. So it makes the real CuCl, CuBr and CuI unstable, and halides with less Cu too stable.", "Without a U, r²SCAN+rVV10 can turn an insulating oxide or halide with moments into a metal.", "r²SCAN+rVV10 can give a metal moments that are too large, or that the real one lacks, and can choose the wrong order."], "caution": "The crystal's structure or ground state is in some doubt; see the notes after the results.", "structure": {"cell": {"a": 21.372, "b": 6.963, "c": 6.948}, "sites": [["K", "8c", 0.1084, 0.0053, 0], ["Cu", "4a", 0, 0, 0.4975], ["Cu", "4b", 0.25, 0.5885, 0.0513], ["Br", "4b", 0.25, 0.5888, 0.409], ["Br", "8c", 0.0013, 0.7494, 0.248], ["Br", "8c", 0.1448, 0.0135, 0.4861]], "relaxed_in": "r²SCAN+rVV10", "starting_structure": "a calculated one from the Alexandria database"}, "values": {"band_gap_eV": 0.0, "sizes_of_the_largest_moments_within_atomic_spheres_μB": {"Cu": 0.39}}, "ground_state": {"method": "r²SCAN+rVV10", "program": "dft", "energy_above_hull_meV_per_atom": 20, "band_gap_eV": 0.0, "magnetic_order": "ferromagnetic", "kind_of_order_is_decided_in_this_method": false}, "notes_on_the_results": {"notes": ["Neither spin has a gap at the Fermi level in HSE06.", "The remaining notes are on the crystal's structure and ground state.", "The magnetic order is undecided, since the lowest states are too close to rank with confidence."]}, "run_times": {"this_property": ["HSE06 single point with band energies, 2 runs (18 atoms, 32 k-points, bands at 5 k-points, spin-polarised): 61 s to 2.3 min each on 32 vCPUs.", "PBEsol+U single point, 2 runs (18 atoms, 9 k-points, spin-polarised): 16 to 21 s each on 4 vCPUs (Intel Xeon).", "PBEsol+U search for the lowest filling of the orbitals (18 atoms, 9 k-points, spin-polarised, light settings): 33 s on 4 vCPUs (Intel Xeon).", "Together these used 1.9 vCPU-hours."]}}